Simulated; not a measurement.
{"formula": "Y4AgTe2Se", "space_group": "P2/m", "property": "optical response and colour of a metal", "method": {"name": "r²SCAN+rVV10", "program": "dft", "known_error": "In our tests on 21 metals, its reflectance near 633 nm missed the measured one by 4 percentage points in the median, but by 19 to 28 in copper, TiN and AuAl₂, and in an earlier test by 38 in VN."}, "notes": ["The spectrum is that of independent particles, without local fields or spin–orbit coupling. The free electrons' damping isn't calculated, but taken as 0.1 eV. The transitions between bands are smeared by 0.1 eV, and their lifetimes, which would smooth peaks and dips, are left out.", "A reflectance is a flat surface's at normal incidence, and the colour is that of its mirror reflection in daylight. They and ε are means over polarisations. The film is free-standing and has that mean ε, and the sunlight is AM1.5G. The sphere is far smaller than the wavelength, and a value for a range is a mean over photon energy.", "The lowest plasmon is taken as the first energy at which ε₁ rises through zero with an ε₂ under 2, or under 5 if that zero is sharp. The strongest peak of energy loss can lie far higher. Over 8 eV ε₁ often grazes zero, so the plasmon can be many eV wide, and another zero could have counted. Its energy hasn't been tested against measurement."], "values": {"unscreened_plasma_energy_of_free_electrons_eV": 2.79, "least_unscreened_plasma_energy_over_polarisations_eV": 2.37, "polarisation_of_plasmon_and_onset": "in the direction in which the crystal conducts best", "lowest_plasmon_eV": 15.03, "interband_onset_eV": null, "reflectance_percent": {"450 nm": 26, "550 nm": 32, "633 nm": 36, "650 nm": 37}, "permittivity_at_633_nm": {"ε1": 0.62, "ε2": 7.5}, "interband_ε2": {"0.5 eV": 40, "0.75 eV": 30, "1 eV": 23, "1.25 eV": 15, "1.5 eV": 11, "2 eV": 7.4, "3 eV": 6.2, "5 eV": 7.7}, "colour_CIELAB": {"L*": 63, "a*": 3, "b*": 7, "C*": 8}, "sunlight_absorbed_by_an_opaque_piece_percent": 55, "daylight_through_a_10_nm_film_percent": 52, "width_of_hyperbolic_range_eV": 0.0, "absorption_of_a_small_sphere_in_water_um2_per_um3": {"400 to 700 nm": 22, "700 to 1350 nm": 11}, "mean_interband_ε2_from_800_to_2500_nm": 23}, "structure": {"cell": {"a": 7.396, "b": 4.134, "c": 7.448, "beta": 108.38}, "sites": [["Ag", "1a", 0, 0, 0], ["Y", "2m", 0.2275, 0, 0.7421], ["Y", "2n", 0.2276, 0.5, 0.2406], ["Te", "1e", 0.5, 0.5, 0], ["Te", "1g", 0.5, 0, 0.5], ["Se", "1f", 0, 0.5, 0.5]], "relaxed_in": "r²SCAN+rVV10", "starting_structure": "a calculated one from the Alexandria database"}, "ground_state": {"method": "r²SCAN+rVV10", "program": "dft", "energy_above_hull_meV_per_atom": 47, "magnetic_order": "none"}, "notes_on_the_results": {"notes": ["The free electrons' plasma energy is 2.79 eV (3.1 at 29° from a, 2.9 along b and 2.4 at 10° from c). The plasmon is given for light polarised in the direction in which the crystal conducts best. That polarisation's ε₁ first rises through zero at 1.84 eV, but with an ε₂ of 7.9 that is too damped to count as a plasmon. The lowest zero that is sharp, or has little loss, is the plasmon at 15.03 eV.", "Up to 8 eV, the mean ε₂ of the transitions between bands has a local peak of 8.2 at 5.7 eV. For light polarised in the direction in which the crystal conducts best, the ε₂ of the transitions between bands is already over 1 at 0.3 eV, the lowest energy that is looked at, so no onset is given. A clear window, in which it stays under 1 just above the plasmon, is looked for only where the plasmon lies under 5 eV.", "At 633 nm, by axis, ε is −0.29 + 5.9i along b, 0.79 + 7.2i at 4° from a and 1.4 + 9.5i nearly perpendicular to the ab plane. Depending on the polarisation, the reflectance runs from 34 to 39%, a contrast of 4 points by the unrounded values.", "The absorption of a small sphere of it in water has no strong, clear peak between 0.5 and 5 eV. The sphere's plasmon needs ε₁ near −3.5 and a small ε₂.", "From 0.50 eV to 0.88 eV, ε₁ is negative for one polarisation and positive for another, and that is the widest of several such stretches. But to count as hyperbolic it has to be larger in size than ε₂ in both, and no such range is 0.05 eV wide. Within that stretch it comes nearest at 0.69 eV, where ε is −23 + 24i at 41° from a and 5.5 + 33i at 23° from c."]}, "run_times": {"this_property": ["r²SCAN+rVV10 single point with independent-particle optics (8 atoms, 294 k-points, 147-point k-mesh for the optics, 136 bands, k·p interpolation between the k-points): 34 s on 16 vCPUs (AMD EPYC)."]}}